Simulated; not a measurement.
{"formula": "MoCo2Rh", "space_group": "Ama2", "property": "Bader charges", "method": {"name": "r²SCAN, with Bader's analysis of the density", "program": "our DFT code", "known_error": "In our tests on over 100 crystals, our DFT code's and VASP's mean charges of an element differed by 0.01 e in the median, and by about 0.3 e at most, in perchlorates, where our DFT code's match a calculation with all the electrons."}, "notes": ["Sites are numbered by element in the order of the structure's list, and are given only where an element's atoms differ by 0.05 e or more.", "A Bader charge is not an oxidation state: in a salt it's usually smaller, and in an alloy it also counts how the atoms share the space.", "Our own script averages the atoms' charges, and gives any maximum of the density on a bond between two like atoms of a non-metal or metalloid to those atoms.", "Electrons between the atoms, as in an electride, count as an atom's unless the density has a maximum there.", "The remaining notes are on the crystal's structure and ground state.", "r²SCAN puts the magnetic metals Cr, Fe and Co too low in energy beside many of their compounds, so one that has been made can seem unstable, most of all where that element is among its competing phases.", "r²SCAN can give a metal moments that are too large, or that the real one lacks, and can choose the wrong order."], "caution": "The crystal's structure or ground state is in some doubt; see the notes after the results.", "values": {"mean_charges_e": {"Mo": 0.79, "Co": -0.08, "Rh": -0.63}, "charges_of_unlike_sites_e": {"Co1": -0.06, "Co2": -0.1}, "mean_basin_volumes_Å3": {"Mo": 13.0, "Co": 11.2, "Rh": 14.8}}, "structure": {"cell": {"a": 4.228, "b": 9.115, "c": 5.207}, "sites": [["Mo", "4b", 0.25, 0.1688, 0], ["Co", "4b", 0.25, 0.1629, 0.4871], ["Co", "4b", 0.25, 0.4173, 0.746], ["Rh", "4b", 0.25, 0.4132, 0.2382]], "relaxed_in": "r²SCAN", "starting_structure": "a calculated one from the Open Quantum Materials Database"}, "ground_state": {"method": "r²SCAN", "program": "our DFT code", "energy_above_hull_meV_per_atom": 99, "magnetic_order": "antiferromagnetic"}, "notes_on_the_results": {"notes": ["The remaining notes are on the crystal's structure and ground state.", "In its magnetic order, a distortion strains the crystal by up to 0.4% and shifts atoms by up to 0.01 Å, which is averaged out in the structure that is given."]}, "run_times": {"this_property": ["Our DFT code, r²SCAN single point with Bader charges (16 atoms, 480 k-points, spin-polarised): 2.9 min on 16 vCPUs (Intel Xeon)."]}}